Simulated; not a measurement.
{"material": "amorphous Si₇₁B₂₄P₅ oxide", "nominal_atomic_percent": {"B": 8.26, "O": 65.58, "P": 1.72, "Si": 24.44}, "how_its_cells_were_made": "The learned potential PET-MAD-S 1.6 cooled 6 melts of about 100 atoms (starting temperature 4300 to 4500 K) at 120 K/ps, with its pressure corrected to DFT's, to 45% of their starting temperature, and then to 300 K in a few ps. VASP, in r²SCAN+rVV10 without spin, then relaxed each glass's atoms and volume at 0 K. Springs kept the hot anions from pairing. So fast a quench leaves more disorder than a real glass has, and the composition may really crystallise or unmix.", "cell": "Number 3 of 6. One cell's values scatter about the glass's.", "atoms_in_the_cell": {"B": 9, "O": 66, "P": 1, "Si": 25}, "structure": {"method": "A learned potential's quench, last relaxed in r²SCAN+rVV10 by our DFT code.", "cubic_cell_side_angstrom": 11.449, "positions_angstrom": {"B": [[9.21, 2.09, 1.23], [4.97, 8.85, 3.78], [4.1, 5.97, 5.03], [2.89, 1.07, 9.64], [5.95, 10.65, 2.37], [1.94, 3.14, 6.32], [10.89, 6.44, 2.98], [5.29, 6.47, 3.17], [10.03, 4.0, 2.66]], "O": [[3.16, 2.63, 6.74], [3.4, 10.6, 0.62], [4.77, 3.78, 0.24], [5.34, 6.07, 4.5], [10.6, 5.22, 2.44], [1.8, 1.63, 9.09], [7.04, 9.36, 8.21], [3.03, 5.64, 4.18], [5.98, 3.11, 2.38], [1.59, 9.29, 1.59], [5.59, 7.35, 9.34], [7.83, 3.02, 7.77], [5.58, 3.71, 6.82], [10.57, 0.77, 7.82], [11.13, 7.47, 2.09], [10.57, 9.93, 1.11], [10.92, 2.66, 9.48], [0.98, 3.35, 7.29], [6.32, 0.73, 7.97], [7.89, 1.81, 0.93], [2.49, 6.21, 8.5], [4.27, 10.62, 6.83], [3.86, 6.09, 6.35], [1.21, 6.46, 6.28], [8.52, 1.28, 9.46], [11.37, 8.69, 5.98], [6.7, 9.86, 1.53], [11.28, 11.29, 5.53], [9.88, 3.42, 3.9], [3.4, 8.68, 10.14], [5.22, 7.95, 0.37], [1.11, 0.1, 0.62], [9.56, 3.37, 1.55], [5.89, 0.54, 2.17], [7.92, 1.62, 3.44], [8.21, 7.11, 8.65], [0.0, 9.63, 3.59], [10.04, 6.53, 6.78], [3.24, 3.74, 2.39], [1.76, 3.48, 4.97], [2.89, 8.4, 7.11], [2.1, 10.07, 5.3], [9.08, 10.44, 6.75], [3.83, 1.75, 10.34], [1.6, 4.21, 9.82], [10.92, 6.64, 4.32], [4.34, 3.43, 4.58], [5.44, 10.27, 10.64], [9.26, 1.46, 5.65], [5.18, 5.58, 2.14], [3.05, 11.16, 9.51], [4.13, 4.13, 9.21], [7.64, 3.48, 5.19], [10.18, 1.13, 1.23], [2.42, 11.43, 2.8], [3.53, 6.12, 10.77], [5.33, 7.82, 2.96], [4.28, 8.66, 4.94], [10.62, 0.09, 10.34], [5.26, 1.3, 5.7], [6.67, 10.49, 5.92], [5.25, 10.14, 3.42], [7.57, 5.51, 6.76], [7.48, 8.63, 10.71], [8.01, 8.08, 6.18], [6.24, 2.61, 9.82]], "P": [[2.16, 10.78, 1.53]], "Si": [[7.16, 3.97, 6.64], [2.92, 5.14, 9.6], [4.77, 4.04, 1.82], [10.13, 1.23, 9.29], [0.96, 3.0, 8.91], [7.07, 8.08, 9.23], [2.59, 6.82, 7.03], [6.25, 9.2, 0.15], [5.63, 0.05, 6.64], [8.71, 2.48, 4.55], [0.05, 9.03, 2.11], [4.77, 3.06, 10.26], [4.6, 2.74, 5.99], [7.2, 1.88, 8.74], [3.4, 9.49, 6.04], [0.51, 9.91, 5.09], [7.72, 9.58, 6.75], [11.24, 7.08, 5.83], [6.88, 1.79, 2.21], [3.82, 10.19, 10.53], [8.48, 6.79, 7.07], [10.01, 0.26, 6.42], [4.41, 7.45, 10.5], [2.96, 4.02, 3.98], [10.92, 11.39, 0.46]]}}, "density": {"method": "The volume that VASP's r²SCAN+rVV10 gave after the learned potential's quench.", "known_error": "It was 4% from the measured density (root mean square) in 45 oxide glasses and dense films.", "g_per_cm3": 2.09}, "thermal_conductivity": {"method": "Calculated by the harmonic theory of Allen and Feldman, in r²SCAN+rVV10 without spin, by our plane-wave PAW DFT code. That relaxed the cell's atoms again at its volume, to 0.003 eV/Å, and found its force constants by perturbation theory, at 500 eV and Γ. They were interpolated to 4×4×4 wavevectors, with the long-ranged forces of the Born charges. A mode's diffusivity sums its couplings to the others by the heat flux, and we gave that sum's delta function a Gaussian's standard deviation of 1.7 meV, which is four spacings of the lower half of the modes. The modes have Bose–Einstein statistics, and the structure is frozen at every temperature. Anharmonicity, the long free paths of sound waves, any electrons' heat and a film's interfaces are left out.", "known_error": "It usually reads low, and it failed its check on films. For about 55 bulk oxide glasses at room temperature, it gave a median 0.8 of the measured value, and 0.65 to 1.1 for eight in ten. About a quarter of those were measured as diffusivities, which we multiplied by our own heat capacities. For 19 oxide and nitride films the median was 0.8 too, but that range was 0.5 to 1.6, and it predicted the changes between one laboratory's films no better than assuming none. In–Zn and In–Ga–Zn oxides read 0.45 to 0.75, and no oxide of Hf or Zr could be checked. Other temperatures are nearly unchecked, and the cold values can be much lower still, as Si₃N₄'s was at 100 K.", "at_300_k_w_per_m_k": 0.766, "along_x_y_and_z_at_300_k_w_per_m_k": [0.687, 0.962, 0.651], "by_temperature_w_per_m_k": {"100 K": 0.39, "150 K": 0.528, "200 K": 0.63, "250 K": 0.707, "300 K": 0.766, "400 K": 0.852, "500 K": 0.907, "600 K": 0.944}}, "dielectric_response": {"method": "Perturbation theory in r²SCAN+rVV10 by our DFT code, on a shifted 2×2×2 mesh, with the ions' part from the harmonic modes at Γ. One soft mode can dominate that part in a cell.", "known_error": "These weren't themselves checked against measurements. In 356 oxide cells both constants were a median 2% above those of a method in VASP, whose static constant erred by about 25% against measured oxides. That one was 1.6 to 1.8 times too high for five of nine films with much La or Zr, and only 0.4 to 0.6 of the four highest measured constants, those of Nb₂O₅, SrTa₂O₆, LaLuO₃ and a bismuth borate.", "electronic_dielectric_constant": 2.1, "static_dielectric_constant": 3.55, "mean_born_charges_e": {"B": 2.22, "O": -1.56, "P": 3.15, "Si": 3.18}}, "run_times": ["r²SCAN+rVV10 relaxation, perturbation theory with a field and Allen–Feldman sums in our DFT code (101 atoms): 497 s on 16 vCPUs (AMD EPYC)."]}